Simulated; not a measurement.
{"formula": "Ag2Te", "space_group": "Pmmn", "property": "band gap", "method": {"name": "HSE06, without phonons or spin–orbit coupling, but for the values that name the coupling", "program": "dft", "known_error": "In our tests on 80 compounds of Cu or Ag, HSE06 missed the measured gap by 0.35 eV on average, and was usually too narrow."}, "notes": ["The change that spin–orbit coupling makes to the gap is from HSE06 made self-consistent with it.", "The remaining notes are on the crystal's structure and ground state.", "The ground state's two gaps alone don't show whether spin–orbit coupling has inverted the bands.", "r²SCAN puts Cu's and Ag's filled d levels too high, so such a compound's gap is typically 0.6 to 1.1 eV too narrow, and can close."], "caution": "Some of these results are doubtful; see the notes after them.", "values": {"band_gap_eV": 0.1, "gap_type": "direct", "valence_top_at": "Γ", "conduction_bottom_at": "Γ", "least_direct_gap_eV": 0.1, "band_gap_with_spin_orbit_eV": 0.0}, "measured": ["Measured on Ag2Te (P21/c): band gap 0.06 eV.", "Measured on Ag2Te (α, monoclinic, P21/c): band gap 0.1 eV."], "structure": {"origin_choice": 2, "cell": {"a": 4.823, "b": 6.14, "c": 4.949}, "sites": [["Ag", "4e", 0.25, 0.5107, 0.1603], ["Te", "2a", 0.25, 0.25, 0.678]], "relaxed_in": "r²SCAN", "starting_structure": "a calculated one from the Alexandria database"}, "ground_state": {"method": "r²SCAN", "program": "dft", "energy_above_hull_meV_per_atom": 15, "band_gap_eV": 0.0, "band_gap_with_spin_orbit_eV": 0.05, "magnetic_order": "none"}, "notes_on_the_results": {"notes": ["With the coupling, any gap is under 0.05 eV.", "The remaining notes are on the crystal's structure and ground state.", "The crystal lies 15 meV per atom above another structure of this formula, one from our own calculations in space group P2_1/c.", "Another structure of this formula, a measured one (COD 2001429) in space group P2_1/c, lies 6 meV per atom below the crystal."]}, "run_times": {"this_property": ["HSE06 single point with band energies, 4 runs (6 atoms, 108 k-points, bands at 4 k-points): 14 to 34 s each on 16 vCPUs, summing to 1.8 min.", "HSE06 single point (6 atoms, 108 k-points): 20 s on 16 vCPUs (Intel Xeon).", "HSE06+SOC single point with band energies, 6 runs (6 atoms, 108 k-points): from 73 s (bands at 1 k-point) to 5.0 min (bands at 7 k-points) on 16 vCPUs, summing to 20 min.", "Together these used 6.0 vCPU-hours."]}}